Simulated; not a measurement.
{"formula": "Y4Sc3", "space_group": "R-3", "property": "orbital make-up of the electronic states", "method": {"name": "r²SCAN, with Löwdin's projections of the states", "program": "our DFT code", "known_error": "In our tests on 61 crystals, our DFT code and VASP agreed within 0.05 eV on a centre and 1 point on a share nine times in ten, but another choice of orbitals often changes a share by 10 to 60% of itself, and typically moves a centre by 0.1 eV, or by 0.3 for an early metal's d and 0.7 for a metal's p."}, "notes": ["Our DFT code projects the states on free atoms' orbitals, made orthogonal by Löwdin's method, and our own script averages over energy, so counts and shares are approximate.", "A shell's centre is the mean energy of the middle 80% of its filled states, over all its element's atoms, and its marks are the means around their 10% and 90% points. Its count includes its share of the bonds, so a formally empty shell has one too.", "Energies are from the Fermi level, and states are counted down to −17 eV. A shell may have gaps between its marks, so its centre is a mean and needn't be a level. Weight in a distant band can pull a mark far out, and the centre too.", "Densities of states are of both spins, and are converged to about 5%, except beside narrow peaks and in dips. Those at the Fermi level are averaged over about 0.1 eV, so beside a steep edge they take in its tail.", "The rest of the states lies in shells that aren't named, such as most elements' outer s, or in no orbital, as between the atoms. Most metals' empty p shells aren't projected on, so their neighbours' counts and shares take in part of that weight.", "The d shells of Y and Sc are wide enough to take in part of the neighbours' states, so their weight in the filled states and at the Fermi level can be too high."], "caution": "The crystal's structure or ground state is in some doubt; see the notes after the results.", "values": {"filled_shells": {"Y 4d": {"electrons_per_atom": 2.2, "centre_eV": -0.93, "lower_mark_eV": -2.1, "upper_mark_eV": -0.2}, "Sc 3d": {"electrons_per_atom": 1.7, "centre_eV": -0.8, "lower_mark_eV": -1.8, "upper_mark_eV": -0.2}}, "states_at_the_fermi_level_per_eV_per_atom": 1.26, "mean_states_per_eV_per_atom_in_ranges_from_the_fermi_level": {"−1.5 to 0 eV": 1.23, "−0.3 to 0 eV": 1.47, "0 to 0.3 eV": 1.68, "0 to 1.5 eV": 1.68}, "shares_at_the_fermi_level_percent": {"Y 4d": 47, "Sc 3d": 38, "the rest": 15}, "states_at_the_fermi_level_per_eV_per_atom_of_its_element": {"Y 4d": 1.04, "Sc 3d": 1.11}}, "structure": {"cell": {"a": 14.551, "c": 6.776}, "sites": [["Y", "3a", 0, 0, 0], ["Y", "3b", 0, 0, 0.5], ["Y", "18f", 0.0537, 0.2485, 0.2045], ["Sc", "18f", 0.056, 0.2439, 0.7046]], "relaxed_in": "r²SCAN", "starting_structure": "a calculated one from the Alexandria database"}, "ground_state": {"method": "r²SCAN", "program": "our DFT code", "energy_above_hull_meV_per_atom": 111, "magnetic_order": "ferromagnetic", "kind_of_order_is_decided_in_this_method": false}, "notes_on_the_results": {"notes": ["Within 1.5 eV of the Fermi level the density of states, per eV and atom and averaged over about 0.1 eV, is highest (1.91) at +0.70 eV. Within 1.5 eV of the Fermi level it is lowest (0.93) at the lower end of that range.", "The remaining notes are on the crystal's structure and ground state.", "The magnetic order is undecided, since the lowest states are too close to rank with confidence. DFT often gives a metal weak moments that the real one lacks, so this one's may not be real."]}, "run_times": {"this_property": ["Our DFT code, r²SCAN single point with density of states (14 atoms, 6×6×6 k-mesh, 11×11×11 k-mesh for the density of states, spin-polarised): 3.4 min on 16 vCPUs (Intel Xeon)."]}}